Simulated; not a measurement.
{"formula": "Fe2Sc2O7", "space_group": "Fd-3m", "property": "relaxed structure and formation energy", "method": {"name": "r²SCAN+U (U = 2.5 eV on Fe)", "program": "dft", "known_error": "On oxides and halides with a U in our tests, it missed measured formation enthalpies by 0.03 eV per atom and volumes by 1% on average. Its competing phases and elements may have used one too. Put on one zero, their energies agreed within 0.13 meV per atom in nine of ten, but about one magnetic run in fifty ended in another state."}, "notes": ["A learned potential took the relaxation's first steps, and DFT finished it. No distortion of lower symmetry was looked for, except any that an order of spins or orbitals brings, so the crystal may be unstable against one.", "The hull is built from a list of measured and predicted phases of these elements, in the same method. Most of those were relaxed by a learned potential and then loosely by DFT, which in a few left the potential's cell as it was.", "The energies of the metals with a U, and of O₂, F₂ and Cl₂, each have a shift that is fitted to measured formation enthalpies.", "The states at the Fermi level are averaged over about 0.1 eV.", "A label such as O1 counts that element's sites, in the structure's order.", "The formation energy is relative to Fe's fitted energy, hcp Sc (ferromagnetic in r²SCAN, unlike the real metal; the moments lower that metal by about 40 meV per Sc atom) and O₂'s fitted energy.", "Our list of phases has no other structure of this formula, so none was compared.", "r²SCAN+U can choose the wrong magnetic order, or give one to a crystal that really has none."], "caution": "Some of these results are doubtful; see the notes after them.", "values": {"formation_energy_eV_per_atom": -2.472, "energy_above_hull_meV_per_atom": 96, "band_gap_eV": 0.0, "states_at_fermi_level_per_eV_per_atom": 0.17, "unenhanced_sommerfeld_coefficient_mJ_per_K2_per_mol_of_atoms": 0.39, "density_g_per_cm3": 4.58, "volume_Å3_per_atom": 10.34, "magnetic_order": "ferromagnetic", "kind_of_order_is_decided_in_this_method": true, "net_moment_μB_per_formula_unit": 8.0, "dimensions_of_bonding": 3, "is_polar": false, "nearest_neighbours_Å": {"Fe–O": 1.91, "Sc–O": 2.1}, "neighbours": {"Fe": "6 O at 1.91 Å [FeO₆ octahedron, angles 81 to 99°]", "Sc": "8 O (2 at 2.10 and 6 at 2.32 Å) [distorted ScO₈ cube]", "O1": "4 Sc at 2.10 Å", "O2": "2 Fe at 1.91 Å (127° apart) and 2 Sc at 2.32 Å"}, "shortest_distances_of_other_pairs_Å": {"Fe–Fe": 3.43, "Fe–Sc": 3.43, "Sc–Sc": 3.43}, "lowest_mixture_of_other_formulas": [{"formula": "Fe2O3", "space_group": "R-3c", "share_of_atoms": 0.455, "formation_energy_eV_per_atom": -1.703, "structure_is_from": "the Materials Project"}, {"formula": "Sc2O3", "space_group": "Ia-3", "share_of_atoms": 0.455, "formation_energy_eV_per_atom": -3.946, "structure_is_from": "the Materials Project"}, {"formula": "O2", "share_of_atoms": 0.091}], "energy_above_that_mixture_meV_per_atom": 96}, "structure": {"origin_choice": 2, "cell": {"a": 9.692}, "sites": [["Fe", "16c", 0, 0, 0], ["Sc", "16d", 0.5, 0.5, 0.5], ["O", "8b", 0.375, 0.375, 0.375], ["O", "48f", 0.3383, 0.125, 0.125]], "relaxed_in": "r²SCAN+U (U = 2.5 eV on Fe)", "before_relaxation": {"source": "a guess, made by putting other elements into another crystal's structure, and relaxing or resizing it with learned potentials", "space_group": "Fd-3m", "origin_choice": 2, "cell": {"a": 9.518}, "sites": [["Fe", "16c", 0, 0, 0], ["Sc", "16d", 0.5, 0.5, 0.5], ["O", "8b", 0.375, 0.375, 0.375], ["O", "48f", 0.3332, 0.125, 0.125]]}}, "notes_on_the_results": {"notes": ["Through its 6 O, Fe shares edges with 6 Sc, and corners with 6 Fe (Fe–O–Fe 127°). Through its 8 O, Sc shares edges with 6 Fe and 6 Sc.", "The relaxed crystal is itself among the listed phases, one built by analogy with a form of Mn₂Sc₂O₇.", "The Fe ions lie on a symmetry axis and, by a rough count from the net moment, may have their d level partly filled, and no run started from a Jahn–Teller distortion that alternates from ion to ion. So r²SCAN+U could have missed a gap that needs such a distortion, or an order of the orbitals or charges.", "Occupations of the d shells' natural orbitals, out of 1 for each spin, with U = 2.5 eV on Fe: Fe, majority 0.99 × 3, 0.89 × 2 and minority 0.33 × 2, 0.12 × 2, 0.09.", "The electrons with a U may settle in several states, and this is the lowest that a search found in this cell.", "The crystal comes out as a metal with its U, which suits insulators: a U favours moments, and an order of charges or orbitals that would open a gap can be missed."]}, "run_times": {"relaxation_and_ground_state": ["The learned potential PET-OMat, first guess at the structure, which DFT may not use (22 atoms): 7 s on 4 vCPUs (Intel Xeon).", "r²SCAN+U single point, 15 runs (22 atoms, spin-polarised): from 7 s (3×3×3 k-mesh, light settings) to 47 s (4×4×4 k-mesh) on 4 vCPUs (AMD EPYC), summing to 4.4 min.", "r²SCAN+U single point, 7 runs (spin-polarised): from 11 s (22 atoms, 5×5×5 k-mesh, light settings) to 58 s (44 atoms, 256 k-points) on 16 vCPUs (AMD EPYC), summing to 2.7 min.", "r²SCAN+U search for the lowest filling of the orbitals, 3 runs (22 atoms, 16 k-points, spin-polarised, light settings): 9 s to 2.2 min each on 4 vCPUs (AMD EPYC), summing to 3.9 min.", "r²SCAN+U relaxation, 4 runs (spin-polarised): from 13 s (22 atoms, 4×4×4 k-mesh, 5 steps) to 65 s (44 atoms, 108 k-points, 8 steps) on 16 vCPUs (AMD EPYC), summing to 2.5 min.", "r²SCAN+U single point (22 atoms, 5×5×5 k-mesh, light settings): 9 s on 4 vCPUs (AMD EPYC).", "r²SCAN+U single point with band energies, 2 runs (22 atoms, 8×8×8 k-mesh, spin-polarised): 13 s (bands at 6 k-points) and 20 s (bands at 45 k-points) on 16 vCPUs (AMD EPYC).", "Together these used 2.1 vCPU-hours."]}}